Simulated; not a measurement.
{"formula": "CsBeUN3", "space_group": "P2_1/m", "property": "relaxed structure and formation energy", "method": {"name": "r²SCAN", "program": "dft", "known_error": "On compounds of Pa to Cm in our tests, with or without rVV10, it missed over 50 measured formation enthalpies by 0.07 to 0.08 eV per atom and 147 volumes by 2.2% on average. Its competing phases and elements may have used any of our builds. Put on one zero, their energies agreed within 0.13 meV per atom in nine of ten, but about one magnetic run in fifty ended in another state."}, "notes": ["A learned potential took the relaxation's first steps, and DFT finished it. No distortion of lower symmetry was looked for, except any that an order of spins or orbitals brings, so the crystal may be unstable against one.", "The values with spin–orbit coupling rest on a further run, with no atom moved. All the others leave it out. With Pa to Cm we haven't tested the coupling's effect on the formation energy against measurement, and it can differ much between functionals and between programs.", "The hull is built from a list of measured and predicted phases of these elements, in the same method. Most of those were relaxed by a learned potential and then loosely by DFT, which in a few left the potential's cell as it was.", "In our tests the cohesive energies of Th to Cm missed by up to 1 eV per atom.", "A label such as N1 counts that element's sites, in the structure's order.", "The formation energy is relative to bcc Cs, hcp Be, α-U and N₂ molecules.", "Our list of phases has no other structure of this formula, so none was compared.", "In our tests against measurement, r²SCAN bound U₂N₃ too strongly, by 0.12 to 0.15 eV per atom, though it had UN's formation energy right.", "Uranium has no stable isotope, so this crystal is radioactive.", "The gap in r²SCAN is typically 20 to 30% too narrow, by our tests.", "With spin–orbit coupling a gap in r²SCAN is usually too narrow, so it needn't be nearer the real one than the gap without."], "structure": {"cell": {"a": 8.078, "b": 3.483, "c": 8.175, "beta": 114.52}, "sites": [["Cs", "2e", 0.2308, 0.25, 0.2737], ["Be", "2e", 0.9023, 0.25, 0.4343], ["U", "2e", 0.3397, 0.25, 0.8162], ["N", "2e", 0.059, 0.25, 0.6463], ["N", "2e", 0.6336, 0.25, 0.0026], ["N", "2e", 0.6691, 0.25, 0.3455]], "relaxed_in": "r²SCAN", "before_relaxation": {"source": "a calculated one from the Alexandria database", "space_group": "P2_1/m", "cell": {"a": 8.114, "b": 3.495, "c": 8.235, "beta": 114.58}, "sites": [["Cs", "2e", 0.2307, 0.25, 0.2756], ["Be", "2e", 0.9016, 0.25, 0.4334], ["U", "2e", 0.34, 0.25, 0.8163], ["N", "2e", 0.0585, 0.25, 0.6456], ["N", "2e", 0.6338, 0.25, 0.0042], ["N", "2e", 0.668, 0.25, 0.3447]]}}, "values": {"formation_energy_eV_per_atom": -1.112, "energy_above_hull_meV_per_atom": 25, "cohesive_energy_eV_per_atom": 5.16, "band_gap_eV": 1.46, "gap_is_direct": false, "least_direct_gap_eV": 1.61, "density_g_per_cm3": 6.7, "volume_Å3_per_atom": 17.44, "magnetic_order": "none", "formation_energy_with_spin_orbit_eV_per_atom": -1.148, "band_gap_with_spin_orbit_eV": 1.33, "least_direct_gap_with_spin_orbit_eV": 1.44, "dimensions_of_bonding": 3, "is_polar": false, "nearest_neighbours_Å": {"Be–N": 1.67, "U–N": 2.11, "Cs–N": 3.2}, "neighbours": {"Cs": "7 N at 3.20 to 3.37 Å [1 more N at 3.84 Å]", "Be": "4 N (1 at 1.67, 1 at 1.71 and 2 at 1.93 Å, the nearest two 132° apart) [BeN₄, with angles of 99, 101, 129 and 132°]", "U": "6 N at 2.11 to 2.24 Å, 2 Be at 2.78 Å and 4 U (2 at 3.48 and 2 at 3.51 Å) [UN₆ octahedron, angles 75 to 107°]", "N1": "3 Be (1 at 1.67 and 2 at 1.93 Å), 1 U at 2.11 Å and 2 Cs at 3.20 Å", "N2": "3 U (1 at 2.23 and 2 at 2.24 Å) and 2 Cs at 3.37 Å", "N3": "1 Be at 1.71 Å, 2 U at 2.17 Å and 3 Cs (1 at 3.34 and 2 at 3.36 Å)"}, "shortest_distances_of_other_pairs_Å": {"Be–Be": 2.3, "Cs–Be": 3.41, "Cs–Cs": 3.48}, "lowest_mixture_of_other_formulas": [{"formula": "UN2", "space_group": "Fm-3m", "share_of_atoms": 0.5, "formation_energy_eV_per_atom": -1.558, "structure_is_from": "the Materials Project"}, {"formula": "Be3N2", "space_group": "Ia-3", "share_of_atoms": 0.278, "formation_energy_eV_per_atom": -1.219, "structure_is_from": "the Materials Project"}, {"formula": "Cs", "share_of_atoms": 0.139}, {"formula": "CsN2", "space_group": "Immm", "share_of_atoms": 0.083, "formation_energy_eV_per_atom": -0.231, "structure_is_from": "our own calculations"}], "energy_above_that_mixture_meV_per_atom": 25}, "notes_on_the_results": {"notes": ["Through its 4 N, Be shares edges with 2 Be and 2 U, and corners with 2 Be (Be–N–Be 129°) and 1 U. Through its 6 N, U shares edges with 2 Be and 4 U, and a corner with 1 Be. That count leaves out Cs.", "No moments survive from a start with parallel spins.", "The band gap is indirect, from a point near k = (0, 0.17, 0) to the zone-boundary point k = (0.5, 0, −0.5). The least direct gap lies at a point near k = (0, 0.13, 0). Here k is in the reciprocal axes of the conventional cell."]}, "run_times": {"relaxation_and_ground_state": ["The learned potential PET-OMat, first guess at the structure, which DFT may not use (12 atoms): 9 s on 4 vCPUs (AMD EPYC).", "r²SCAN single point, 3 runs (12 atoms): from 11 s (32 k-points) to 28 s (180 k-points) on 4 vCPUs (Intel Xeon), summing to 55 s.", "r²SCAN relaxation (12 atoms, 40 k-points, 9 steps): 83 s on 4 vCPUs (Intel Xeon).", "r²SCAN single point with band energies (12 atoms, 40 k-points, bands at 109 k-points): 8 s on 16 vCPUs (Intel Xeon).", "r²SCAN single point with band energies, 2 runs (12 atoms, 40 k-points): 12 s (bands at 10 k-points) and 19 s (bands at 32 k-points) on 4 vCPUs (Intel Xeon).", "r²SCAN+SOC single point with band energies, 2 runs (12 atoms, 32 k-points): 9 s (bands at 15 k-points) and 24 s (with a search for the band edges over many further k-points) on 16 vCPUs (Intel Xeon).", "Together these used 23 vCPU-minutes."]}}